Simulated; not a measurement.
{"formula": "KLu(SO4)2", "space_group": "R-3", "property": "relaxed structure and formation energy", "method": {"name": "r²SCAN", "program": "dft", "known_error": "On oxides and halides in our tests, it missed measured formation enthalpies by 0.07 eV per atom and volumes by 1% on average. Its competing phases and elements may have used any of our builds. Put on one zero, their energies agreed within 0.13 meV per atom in nine of ten, but about one magnetic run in fifty ended in another state."}, "notes": ["The hull is built from a list of measured and predicted phases of these elements, in the same method. Most of those were relaxed by a learned potential and then loosely by DFT, which in a few left the potential's cell as it was.", "A label such as O1 counts that element's sites, in the structure's order.", "The gap in r²SCAN is typically 20 to 30% too narrow, by our tests."], "values": {"formation_energy_eV_per_atom": -2.235, "energy_above_hull_meV_per_atom": 0, "cohesive_energy_eV_per_atom": 5.05, "band_gap_eV": 6.68, "gap_is_direct": true, "least_direct_gap_eV": 6.68, "density_g_per_cm3": 3.97, "volume_Å3_per_atom": 14.16, "magnetic_order": "none", "dimensions_of_bonding": 3, "is_polar": false, "nearest_neighbours_Å": {"S–O": 1.44, "Lu–O": 2.2, "K–O": 2.97}, "neighbours": {"K": "12 O (6 at 2.97 and 6 at 3.18 Å) [distorted KO₁₂ cuboctahedron]", "Lu": "6 O at 2.20 Å [LuO₆ octahedron]", "S": "4 O (1 at 1.44 and 3 at 1.49 Å)", "O1": "1 S at 1.44 Å and 3 K at 2.97 Å", "O2": "1 S at 1.49 Å, 1 Lu at 2.20 Å and 1 K at 3.18 Å"}, "shortest_distances_of_other_pairs_Å": {"K–S": 3.54}, "lowest_mixture_of_other_formulas": [{"formula": "K3Lu(SO4)3", "space_group": "Pc", "share_of_atoms": 0.528, "formation_energy_eV_per_atom": -2.174, "structure_is_by_analogy": true}, {"formula": "Lu2(SO4)3", "space_group": "R-3c", "share_of_atoms": 0.472, "formation_energy_eV_per_atom": -2.295, "structure_is_from": "the Materials Project"}], "energy_above_that_mixture_meV_per_atom": -4}, "structure": {"cell": {"a": 5.059, "c": 23.001}, "sites": [["K", "3a", 0, 0, 0], ["Lu", "3b", 0, 0, 0.5], ["S", "6c", 0, 0, 0.2464], ["O", "6c", 0, 0, 0.3092], ["O", "18f", 0.0223, 0.2861, 0.2234]], "relaxed_in": "r²SCAN", "before_relaxation": {"source": "a calculated one, made by putting other elements into a structure from the Materials Project or the Crystallography Open Database and relaxing it with the learned potential PET-OMat", "space_group": "R-3", "cell": {"a": 5.114, "c": 25.035}, "sites": [["K", "3a", 0, 0, 0], ["Lu", "3b", 0, 0, 0.5], ["S", "6c", 0, 0, 0.2404], ["O", "6c", 0, 0, 0.2987], ["O", "18f", 0.0382, 0.2913, 0.2193]]}}, "notes_on_the_results": {"notes": ["DFT reaches this structure both by itself and after a learned potential has taken the relaxation's first steps. No distortion of lower symmetry was looked for, except any that an order of spins or orbitals brings, so the crystal may be unstable against one.", "Through its 6 O, Lu shares corners with 6 S. Through its 4 O, S shares corners with 3 Lu. That count leaves out K.", "The formation energy is relative to bcc K, hcp Lu (ferromagnetic in r²SCAN, unlike the real metal; the moments lower that metal by about 25 meV per Lu atom), orthorhombic S₈ and O₂ molecules.", "Another structure of this formula, one built by analogy with a form of KCeS₂O₈, in space group P-1, lies 4 meV per atom below the crystal, which counts as a tie, and its volume is about 9% smaller.", "No moments survive from a start with parallel spins.", "The band gap is direct, at Γ."]}, "run_times": {"relaxation_and_ground_state": ["The learned potential PET-MAD, first guess at the structure, which DFT may not use (12 atoms): 16 s on 4 vCPUs (AMD EPYC).", "r²SCAN single point, 3 runs (12 atoms): from 11 s (64 k-points, spin-polarised) to 17 s (256 k-points) on 4 vCPUs (Intel Xeon), summing to 39 s.", "r²SCAN relaxation, 3 runs (12 atoms): from 9 s (32 k-points, 2 steps) to 18 s (64 k-points, 8 steps) on 4 vCPUs (Intel Xeon), summing to 43 s.", "r²SCAN single point with band energies, 2 runs (12 atoms, 64 k-points): 9 s (bands at 3 k-points) and 14 s (bands at 68 k-points) on 4 vCPUs (Intel Xeon).", "Together these used 8.1 vCPU-minutes."]}}